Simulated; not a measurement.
{"formula": "SrCu3Ru4O12", "space_group": "Im-3", "property": "phonon spectrum", "method": {"name": "harmonic phonons by finite displacements in r²SCAN", "program": "The DFT code for the forces and phonopy 4.13 for the interpolation, with our own scripts for the force constants and sums", "known_error": "In our tests on crystals that r²SCAN makes magnetic metals, the highest optical frequency at Γ, without any longitudinal shift, was typically 4% from the measured one and at worst 19% (12 crystals), but it gave a stable ferromagnet (hcp Co) a large imaginary mode in two programs."}, "notes": ["The force constants are from frozen waves at 3 distinct wavevectors, on a superlattice that is at least 12 Å across.", "The electrons are smeared by 0.15 eV, which weakens any anomaly that comes from the Fermi surface.", "The sums over the modes are given whether or not the crystal survives to each temperature, and leave out anharmonicity, thermal expansion, the electrons' part and the spins' part.", "The forces are those of its calculated ferrimagnetic order at 0 K.", "The k-points can move a metal's low modes far: in our tests a denser mesh raised one by half in one metal, and made a large imaginary one real in another.", "The spectrum is that of this magnetic state, and weak moments that the real metal lacks could hide an instability.", "An instability that the Fermi surface causes between the calculated wavevectors could be missed, as could a weak one to a uniform strain.", "The Debye temperature is that of a Debye spectrum with the same mean frequency, and can lie far from the usual one, which rests on the sound waves.", "The dispersion's lines are in the reciprocal axes of the conventional cell, and run from Γ up to the wave that doubles the primitive cell. A point with * is interpolated, which is least sure for the lowest branches, and can make a real mode imaginary.", "The remaining notes are on the crystal's structure and ground state.", "Without a U, r²SCAN can turn an insulating oxide or halide with moments into a metal.", "r²SCAN can give a metal moments that are too large, or that the real one lacks, and can choose the wrong order."], "caution": "Some of these results are doubtful; see the notes after them.", "structure": {"cell": {"a": 7.443}, "sites": [["Sr", "2a", 0, 0, 0], ["Cu", "6b", 0, 0.5, 0.5], ["Ru", "8c", 0.25, 0.25, 0.25], ["O", "24g", 0, 0.1751, 0.3113]], "relaxed_in": "r²SCAN", "starting_structure": "a calculated one from the Materials Project"}, "values": {"has_imaginary_modes": false, "highest_frequency_cm-1": 615, "optical_frequencies_at_gamma_cm-1": [139, 139, 139, 153, 153, 153, 182, 182, 182, 185, 185, 185, 220, 220, 220, 226, 226, 226, 266, 266, 266, 291, 291, 291, 302, 302, 329, 329, 329, 356, 356, 356, 398, 434, 434, 434, 473, 473, 473, 477, 526, 526, 534, 544, 544, 544, 544, 544, 562, 562, 562, 566, 566, 566, 590, 590, 590], "frequencies_at_zone_boundary_cm-1": {"N": [101, 108, 121, 123, 151, 153, 153, 158, 164, 180, 181, 183, 200, 201, 210, 212, 213, 214, 219, 236, 246, 258, 258, 258, 262, 266, 278, 313, 315, 320, 331, 340, 342, 344, 368, 397, 441, 443, 445, 510, 512, 517, 521, 522, 532, 532, 536, 537, 542, 545, 545, 553, 557, 558, 558, 577, 577, 583, 585, 588], "H": [137, 137, 137, 140, 140, 140, 151, 151, 151, 177, 177, 177, 194, 194, 194, 200, 200, 200, 244, 244, 244, 245, 252, 252, 277, 277, 277, 278, 278, 278, 334, 334, 334, 373, 373, 411, 442, 442, 442, 498, 498, 498, 511, 511, 522, 522, 522, 535, 535, 535, 547, 547, 547, 555, 558, 558, 558, 578, 578, 615]}, "dispersion_cm-1": {"(ζ, 0, 0)": {"ζ = 0": [0, 0, 0, 139, 139, 139, 153, 153, 153, 182, 182, 182, 185, 185, 185, 220, 220, 220, 226, 226, 226, 266, 266, 266, 291, 291, 291, 302, 302, 329, 329, 329, 356, 356, 356, 398, 434, 434, 434, 473, 473, 473, 477, 526, 526, 534, 544, 544, 544, 544, 544, 562, 562, 562, 566, 566, 566, 590, 590, 590], "ζ = 1/2*": [76, 77, 136, 143, 145, 157, 157, 158, 162, 165, 170, 180, 183, 183, 200, 204, 221, 228, 235, 236, 243, 243, 250, 265, 272, 276, 282, 298, 308, 316, 324, 338, 348, 351, 367, 401, 438, 440, 443, 488, 498, 505, 519, 525, 527, 528, 534, 535, 538, 540, 542, 550, 557, 560, 569, 572, 573, 580, 588, 591], "ζ = 1": [137, 137, 137, 140, 140, 140, 151, 151, 151, 177, 177, 177, 194, 194, 194, 200, 200, 200, 244, 244, 244, 245, 252, 252, 277, 277, 277, 278, 278, 278, 334, 334, 334, 373, 373, 411, 442, 442, 442, 498, 498, 498, 511, 511, 522, 522, 522, 535, 535, 535, 547, 547, 547, 555, 558, 558, 558, 578, 578, 615]}, "(ζ, ζ, 0)": {"ζ = 0": [0, 0, 0, 139, 139, 139, 153, 153, 153, 182, 182, 182, 185, 185, 185, 220, 220, 220, 226, 226, 226, 266, 266, 266, 291, 291, 291, 302, 302, 329, 329, 329, 356, 356, 356, 398, 434, 434, 434, 473, 473, 473, 477, 526, 526, 534, 544, 544, 544, 544, 544, 562, 562, 562, 566, 566, 566, 590, 590, 590], "ζ = 1/4*": [54, 71, 111, 136, 142, 148, 153, 155, 159, 166, 180, 180, 182, 193, 201, 212, 214, 217, 228, 237, 238, 263, 264, 266, 278, 278, 282, 310, 314, 321, 328, 332, 348, 352, 358, 399, 438, 438, 442, 488, 492, 497, 504, 528, 530, 530, 537, 538, 543, 548, 548, 550, 553, 561, 561, 575, 578, 586, 586, 589], "ζ = 1/2": [101, 108, 121, 123, 151, 153, 153, 158, 164, 180, 181, 183, 200, 201, 210, 212, 213, 214, 219, 236, 246, 258, 258, 258, 262, 266, 278, 313, 315, 320, 331, 340, 342, 344, 368, 397, 441, 443, 445, 510, 512, 517, 521, 522, 532, 532, 536, 537, 542, 545, 545, 553, 557, 558, 558, 577, 577, 583, 585, 588]}, "(ζ, ζ, ζ)": {"ζ = 0": [0, 0, 0, 139, 139, 139, 153, 153, 153, 182, 182, 182, 185, 185, 185, 220, 220, 220, 226, 226, 226, 266, 266, 266, 291, 291, 291, 302, 302, 329, 329, 329, 356, 356, 356, 398, 434, 434, 434, 473, 473, 473, 477, 526, 526, 534, 544, 544, 544, 544, 544, 562, 562, 562, 566, 566, 566, 590, 590, 590], "ζ = 1/2*": [128, 128, 128, 139, 139, 149, 149, 149, 162, 162, 162, 188, 214, 214, 214, 227, 227, 227, 236, 238, 238, 238, 265, 265, 265, 265, 265, 314, 314, 314, 328, 328, 359, 359, 359, 392, 454, 454, 454, 517, 517, 517, 519, 531, 531, 536, 536, 536, 544, 544, 544, 557, 563, 563, 563, 581, 581, 584, 584, 584], "ζ = 1": [137, 137, 137, 140, 140, 140, 151, 151, 151, 177, 177, 177, 194, 194, 194, 200, 200, 200, 244, 244, 244, 245, 252, 252, 277, 277, 277, 278, 278, 278, 334, 334, 334, 373, 373, 411, 442, 442, 442, 498, 498, 498, 511, 511, 522, 522, 522, 535, 535, 535, 547, 547, 547, 555, 558, 558, 558, 578, 578, 615]}}, "density_of_states": {"bin_width_cm-1": 40, "percent_of_modes": [0, 1, 2, 10, 10, 10, 11, 5, 7, 3, 1, 4, 6, 19, 10, 0]}, "mean_frequency_cm-1": 352, "mean_frequency_by_element_cm-1": {"Sr": 154, "Cu": 233, "Ru": 239, "O": 436}, "debye_temperature_of_the_mean_frequency_K": 675, "widest_gap_cm-1": 23, "branch_groups": [{"branches": 35, "range_cm-1": [0, 373], "kinetic_energy_percent": {"O": 36, "Ru": 32, "Cu": 24}}, {"branches": 1, "range_cm-1": [392, 411], "kinetic_energy_percent": {"O": 88}}, {"branches": 3, "range_cm-1": [434, 454], "kinetic_energy_percent": {"O": 95}}, {"branches": 21, "range_cm-1": [473, 615], "kinetic_energy_percent": {"O": 94}}], "zero_point_energy_meV_per_atom": 65.5, "vibrational_free_energy_meV_per_atom": {"50 K": 65, "100 K": 64, "200 K": 57, "298 K": 42, "600 K": -40, "1000 K": -205}, "vibrational_entropy_J_per_K_mol_atoms": {"50 K": 0.6, "100 K": 3.5, "200 K": 11.1, "298 K": 18.1, "600 K": 33.2, "1000 K": 45.4}, "isochoric_heat_capacity_J_per_K_mol_atoms": {"50 K": 1.9, "100 K": 7.1, "200 K": 15.1, "298 K": 19.3, "600 K": 23.3, "1000 K": 24.3}, "isochoric_specific_heat_at_298_K_J_per_g_K": 0.441, "mean_on_site_force_constant_N_per_m": {"Sr": 132, "Cu": 250, "Ru": 398, "O": 197}, "rms_displacement_along_one_axis_at_298_K_Å": {"Sr": 0.068, "Cu": 0.062, "Ru": 0.05, "O": 0.072}, "rms_displacement_along_one_axis_at_0_K_Å": {"Sr": 0.037, "Cu": 0.037, "Ru": 0.029, "O": 0.053}}, "ground_state": {"method": "r²SCAN", "program": "dft", "energy_above_hull_meV_per_atom": 0, "magnetic_order": "ferrimagnetic"}, "notes_on_the_results": {"notes": ["The zone's boundary is listed only where a wave doubles the cell. The softest mode there has 39% of its kinetic energy on Ru, 30% on Sr, 21% on O and 11% on Cu, and moves the atoms mostly across the wavevector. Sr moves furthest.", "It's calculated as a metal, without LO–TO splitting, so if the real crystal has a gap, the top of each band of modes may be too low.", "The remaining notes are on the crystal's structure and ground state.", "The ground state leaves out spin–orbit coupling, which is strong on Ru, and can change or remove the moments, and with them the order and any gap."]}, "run_times": {"this_property": ["r²SCAN single point (20 atoms, 8×8×8 k-mesh, spin-polarised): 55 s on 4 vCPUs (Intel Xeon 6975P-C).", "r²SCAN single point, 19 runs (spin-polarised): from 62 s (20 atoms, 8×8×8 k-mesh) to 9.1 min (40 atoms, 256 k-points) on 16 vCPUs, summing to 74 min.", "r²SCAN single point, 9 runs (spin-polarised): from 7 s (20 atoms, 8×8×8 k-mesh) to 13 s (40 atoms, 256 k-points) on one H100 GPU, summing to 1.7 min.", "phonopy, phonon spectrum and thermal properties from given force constants (20 atoms): 2 s on 4 vCPUs (Intel Xeon).", "phonopy, phonon density of states from given force constants (20 atoms): 2 s on 4 vCPUs (AMD EPYC).", "phonopy, phonon dispersion from given force constants (20 atoms): 1 s on 4 vCPUs (Intel Xeon).", "Together these used 20 vCPU-hours and 1.7 min of an H100."]}}